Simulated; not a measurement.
{"property": "adsorption energy", "adsorbate": "SiMe3(OEt)", "adsorbate_name": "ethoxytrimethylsilane", "adsorbate_formula": "C5H14OSi", "surface": "bare Mo(110)", "series": ["Adsorption of trimethylsilyl compounds, Me3SiX, on bare Mo(110), changing the group X", "Adsorption of SiMe3(OEt) on the close-packed faces of bare metals, changing the metal", "Adsorption of SiMe3(OEt) on the metals, nitrides and oxides that meet in selective deposition, changing the surface"], "definition": "The energy of the slab with one adsorbate, less those of the relaxed clean slab and the free adsorbate, so that a negative one means binding. It has no zero-point, thermal or spin–orbit term.", "method": "Plane-wave PAW DFT, with a dipole correction and Gaussian smearing of 0.2 eV, extrapolated to none. r²SCAN+rVV10 relaxed the slabs at a cutoff of 570 eV with a Γ-centred 3×3 mesh. rev-vdW-DF2 and vdW-DF2 each relaxed the lowest structure and its references again, with no search of its own (so a looser form may be lower in it) and with the slab scaled to its own lattice, at 510 eV (570 for vdW-DF2). The free adsorbate is in a box, at Γ with 0.01 eV of smearing, relaxed from a conformer that the learned potential OrbMol chose. The DFT code's cutoffs are the middle of a smooth edge, and its single points have its search for lower electronic states. The slab's runs have no spin.", "slab": "The slab was cut from the bulk crystal, with 4 atomic layers. The lowest 2 are held at the bulk's places. Its cell has 64 Mo, and one adsorbate on one side, which is 0.89 per nm².", "search": "The learned potential PET-MAD with D3 and another learned potential proposed poses from 240 starts and 48 further moves. DFT took a few steps in 10 trials, and went on to relax 5. The search was for the whole molecule, and didn't look for its reactions, whose products may lie much lower. Starts were put in contact, so a barrier may lie between the gas and a structure here.", "known_errors": "Against 16 measured energies of NH₃ and small organic molecules on Cu, Ag, Au and Pt, r²SCAN+rVV10 failed our check. It missed them by 0.22 eV on average (31% of their mean), always binding too strongly, and changes between like cases by 0.22 eV (42%). The other methods' errors in the energies were 11% in rev-vdW-DF2, 34% in vdW-DF2 and 55% in RPBE (4 cases). None of those adsorbates had Si. Against the RPA on its own structures, on Cu, Ru, Mo and TiN, r²SCAN+rVV10 bound molecules more strongly by 0.42 eV on average (44%, in 38 cases), and atoms and radicals by 0.45 eV (12%, in 17). rev-vdW-DF2 did so by 21% and 13%. In 70 random cases, two searches that were at least as thorough as this one differed by over 0.05 eV in five (by up to 1.2 eV, or about 50%), and in a sixth only one of them found a minimum with the molecule whole. So a lower structure is missed in a few per cent or more. In 25 cases, 1.3 to 2 times the area moved the energy by 0.02 eV on average (1%), and 0.19 at most. On ten metallic faces two more held layers moved CO's and O's energies by 0.06 eV on average (2%), and by 0.13 at most.", "adsorption_energy_eV": {"r²SCAN+rVV10": -1.13, "rev-vdW-DF2": -0.93, "vdW-DF2": -0.59}, "agreement": "The 3 functionals agree on the sign. They span 0.54 eV, or 48% of r²SCAN+rVV10's value.", "log10_of_the_desorption_rate_per_s": {"about": "Only an estimate, which takes the binding energy for the barrier. Its prefactor of 1e16 per second is assumed, and could be off by two or three powers of ten. Each 0.1 eV of error in the energy is about another, and r²SCAN+rVV10 mostly binds too strongly, so the true rate is probably higher, and may lie outside the range. A reaction may come first.", "150 °C": {"r²SCAN+rVV10": 3, "range_over_the_functionals": [3, 9]}, "300 °C": {"r²SCAN+rVV10": 6, "range_over_the_functionals": [6, 11]}}, "in_r²SCAN+rVV10": {"geometry": {"about": "A bond here is a distance within 0.4 Å of the sum of two covalent radii, or 0.3 Å with H.", "binding": "Its O is bonded to 1 Mo of the surface.", "bonds_to_the_surface": {"adsorbate O (which had bonds to 1 C and 1 Si) to surface Mo": {"ang": [2.36], "bond_index_ICOBI": [0.21]}}, "height_of_its_lowest_O_over_the_outermost_Mo_ang": 2.45, "its_most_changed_bonds_free_and_adsorbed_ang": {"Si–O": [[1.654, 1.706]], "C–O": [[1.419, 1.45]], "C–H": [[1.092, 1.113], [1.092, 1.104], [1.09, 1.097], [1.098, 1.092]]}, "angles_free_and_adsorbed_deg": {"at its bonded O": [[123.1], [118.3]]}, "largest_move_in_the_slab_but_for_H_ang": {"Mo": 0.12}, "shortest_distance_to_its_periodic_images_ang": 5.79}, "parts_of_the_energy_eV": {"straining_the_slab": 0.11, "straining_the_adsorbate": 0.21, "between_its_periodic_images_without_the_slab": 0.0, "joining_the_two_in_those_shapes": -1.45}, "rVV10's_term_within_the_whole_eV": -0.66, "bader_charges_e": {"net_on_the_adsorbate's_atoms": -0.14, "at_its_closest_bonds_before_and_after": {"adsorbate O (which had bonds to 1 C and 1 Si)": [-1.42, -1.41], "surface Mo": [-0.07, 0.16]}}, "dipole_of_the_free_adsorbate_debye": 0.93, "work_function_clean_and_covered_eV": [4.74, 3.37], "d_band_centre_of_the_clean_site_from_the_fermi_level_eV": {"Mo": -0.22}, "other_relaxed_structures": [{"binding": "Its O is bonded to 1 Mo of the surface.", "closest_bonds": ["adsorbate O (which had bonds to 1 C and 1 Si) to surface Mo, 2.39 Å"], "energy_from_the_same_zero_eV": -1.09}], "structure": {"about": "In Å, from the slab's nearest atom, with z along the outward normal.", "cell_ang": [[10.891, 0.0, 0.0], [-3.63, 10.268, 0.0], [0.0, 0.0, 31.0]], "adsorbate": ["Si 1.47 1.37 3.46", "C 0.89 1.96 5.13", "H 0.83 1.08 5.78", "H 1.55 2.67 5.61", "H -0.12 2.39 5.09", "C 3.14 0.58 3.60", "H 3.92 1.31 3.84", "H 3.45 0.07 2.68", "H 3.12 -0.17 4.40", "C 0.20 0.18 2.80", "H -0.63 0.71 2.31", "H 0.68 -0.55 2.10", "H -0.25 -0.44 3.58", "C 2.94 4.43 3.46", "C 1.57 4.04 2.99", "O 1.54 2.71 2.41", "H 3.28 3.81 4.30", "H 3.67 4.32 2.65", "H 2.94 5.47 3.78", "H 0.82 4.09 3.79", "H 1.22 4.74 2.21"], "nearest_atoms_of_the_slab": ["Mo 0.00 0.00 0.00", "Mo 0.92 5.16 -0.07", "Mo 1.84 2.57 0.07", "Mo 3.66 5.16 -0.06", "Mo 2.76 0.00 -0.08", "Mo 0.93 -2.58 -0.07", "Mo -0.92 2.59 -0.08", "Mo -2.73 0.01 -0.06", "Mo 4.56 2.59 -0.07", "Mo 5.46 0.01 -0.05", "Mo -1.81 5.15 -0.05", "Mo 3.64 -2.56 -0.05", "Mo -1.81 -2.57 -0.05"]}}, "as_the_other_functionals_relaxed_it": {"rev-vdW-DF2": {"lattice_longer_by_percent": 0.1, "bond_from_its_O_to_Mo_ang": 2.38}, "vdW-DF2": {"lattice_longer_by_percent": 2.7, "binding": "Its O is near enough to the surface's Mo for a long or partial bond.", "distance_from_its_O_to_Mo_ang": 2.73}}, "orbital_levels_from_the_vacuum_eV": {"about": "An empty level within 1.2 eV of the vacuum is left out.", "r²SCAN+rVV10": {"free_adsorbate": {"highest_filled": -6.39}}}, "runs_below": "They are those on the slab with its adsorbate, and any that ran out of memory. The references' had like inputs, and are left out with their warnings. The first steps were stopped after six on purpose, which the DFT code can call a failure.", "run_times": ["run in the DFT code that needed more memory, 2 runs: 29 to 93 s each on 8 vCPUs (AMD EPYC).", "relaxations with a learned potential, and not DFT (85 atoms): 47 s on one shared H100.", "search for poses with the learned potential PET-MAD-S 1.6.0 and D3 (85 atoms): 855 s on 16 vCPUs (AMD EPYC).", "r²SCAN+rVV10 first steps from several poses in the DFT code, 3 runs (85 atoms): 918 to 1,849 s each on 8 vCPUs (AMD EPYC).", "r²SCAN+rVV10 relaxation, 5 runs (85 atoms): 152 to 1,678 s each on 8 vCPUs (AMD EPYC, Intel Xeon).", "r²SCAN+rVV10 single point, 3 runs (85 atoms): 216 to 334 s each on 16 vCPUs (AMD EPYC).", "rev-vdW-DF2 relaxation (85 atoms): 987 s on 8 vCPUs (AMD EPYC).", "rev-vdW-DF2 single point (85 atoms): 98 s on 16 vCPUs (AMD EPYC).", "vdW-DF2 relaxation (85 atoms): 834 s on 16 vCPUs (AMD EPYC).", "vdW-DF2 single point (85 atoms): 94 s on 16 vCPUs (AMD EPYC)."]}